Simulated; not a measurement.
{"formula": "C18H12N2O2Pt", "space_group": "P2_1/c", "property": "relaxed structure and formation energy", "method": {"name": "r²SCAN+rVV10", "program": "dft", "known_error": "On molecular and organic crystals with hydrogen in our tests, none with a Hubbard U, it put 14 formation energies 0.1 eV per atom below their measured enthalpies, and made volumes 5% too small, on average. Its competing phases and elements may have used any of our builds. Put on one zero, their energies agreed within 0.13 meV per atom in nine of ten, but about one magnetic run in fifty ended in another state."}, "notes": ["The values with spin–orbit coupling rest on a further run, with no atom moved. All the others leave it out.", "The hull is built from a list of measured and predicted phases of these elements, in the same method. Most of those were relaxed by a learned potential and then loosely by DFT, which in a few left the potential's cell as it was.", "In our tests the cohesive energies of 22 transition metals missed by 0.4 eV per atom on average, and a compound carries its elements' errors in proportion.", "The formation energy leaves out zero-point energy, which matters with so much hydrogen.", "The cohesive energy is relative to free atoms, and not to free molecules.", "An organic compound can lie far above the hull and still keep, since its bonds change only over high barriers.", "The groups are judged by their atoms' distances, and leave out bonds to metals.", "A label such as H1 counts that element's sites, in the structure's order.", "The formation energy is relative to N₂ molecules, H₂ molecules, fcc Pt, graphite and O₂ molecules.", "Our list of phases has no other structure of this formula, so none was compared."], "caution": "Some of these results are doubtful; see the notes after them.", "structure": {"cell": {"a": 11.287, "b": 4.601, "c": 14.837, "beta": 119.68}, "sites": [["N", "4e", 0.1156, 0.2176, 0.6101], ["H", "4e", 0.0365, 0.2351, 0.2077], ["H", "4e", 0.1945, 0.5963, 0.3358], ["H", "4e", 0.2935, 0.0972, 0.4009], ["H", "4e", 0.3669, 0.6525, 0.8029], ["H", "4e", 0.4583, 0.731, 0.518], ["H", "4e", 0.4648, 0.5854, 0.681], ["Pt", "2a", 0, 0, 0], ["C", "4e", 0.1117, 0.1515, 0.6956], ["C", "4e", 0.2014, 0.553, 0.2668], ["C", "4e", 0.2021, 0.1656, 0.4955], ["C", "4e", 0.2078, 0.0832, 0.5897], ["C", "4e", 0.2949, 0.0365, 0.4719], ["C", "4e", 0.2959, 0.6893, 0.2486], ["C", "4e", 0.3018, 0.6249, 0.1578], ["C", "4e", 0.3882, 0.6702, 0.0392], ["C", "4e", 0.3932, 0.7523, 0.1306], ["O", "4e", 0.1099, 0.1421, 0.9357]], "relaxed_in": "r²SCAN+rVV10", "before_relaxation": {"source": "a measured one from the Crystallography Open Database", "space_group": "P2_1/c", "cell": {"a": 11.349, "b": 4.704, "c": 15.139, "beta": 119.55}, "sites": [["N", "4e", 0.1134, 0.2245, 0.6092], ["H", "4e", 0.0437, 0.2457, 0.2057], ["H", "4e", 0.1936, 0.5832, 0.3239], ["H", "4e", 0.2931, 0.0789, 0.4137], ["H", "4e", 0.3568, 0.6971, 0.7965], ["H", "4e", 0.4458, 0.7434, 0.5246], ["H", "4e", 0.4541, 0.618, 0.6769], ["Pt", "2a", 0, 0, 0], ["C", "4e", 0.1093, 0.162, 0.6928], ["C", "4e", 0.1985, 0.536, 0.2631], ["C", "4e", 0.2003, 0.165, 0.4964], ["C", "4e", 0.2054, 0.0878, 0.5897], ["C", "4e", 0.2924, 0.035, 0.4754], ["C", "4e", 0.2917, 0.672, 0.2469], ["C", "4e", 0.298, 0.615, 0.157], ["C", "4e", 0.3844, 0.668, 0.0424], ["C", "4e", 0.3892, 0.742, 0.1312], ["O", "4e", 0.1087, 0.1457, 0.9371]]}}, "values": {"formation_energy_eV_per_atom": -0.08, "energy_above_hull_meV_per_atom": 208, "cohesive_energy_eV_per_atom": 5.46, "band_gap_eV": 1.54, "gap_is_direct": false, "least_direct_gap_eV": 1.68, "density_g_per_cm3": 2.4, "volume_Å3_per_atom": 9.56, "magnetic_order": "none", "formation_energy_with_spin_orbit_eV_per_atom": -0.079, "band_gap_with_spin_orbit_eV": 1.5, "least_direct_gap_with_spin_orbit_eV": 1.64, "covalent_groups_of_non_metals_per_formula_unit": {"C9H6NO": 2}, "dimensions_of_bonding": 0, "is_polar": false, "nearest_neighbours_Å": {"H–C": 1.08, "C–O": 1.32, "N–C": 1.33, "C–C": 1.37, "N–Pt": 1.99}, "neighbours": {"N": "2 C at 1.33 and 1.37 Å (120° apart) and 1 Pt at 1.99 Å", "H1, H2, H3, H4, H5 and H6": "1 C at 1.08 to 1.09 Å", "Pt": "2 N at 1.99 Å and 2 O at 2.01 Å [PtN₂O₂ square, angles 82 to 98°]", "C1": "1 H at 1.08 Å, 1 N at 1.33 Å and 1 C at 1.40 Å (N–C–C 121°)", "C2, C5, C6, C8 and C9": "1 H at 1.08 to 1.09 Å and 2 C at 1.37 to 1.41 Å (C–C–C 119 to 122°)", "C3": "1 O at 1.32 Å and 2 C at 1.39 and 1.42 Å", "C4": "1 N at 1.37 Å and 2 C at 1.41 and 1.42 Å", "C7": "3 C at 1.41 Å", "O": "1 C at 1.32 Å and 1 Pt at 2.01 Å (C–O–Pt 111°)"}, "lowest_mixture_of_other_formulas": [{"formula": "C", "share_of_atoms": 0.5}, {"formula": "NH3·H2O", "space_group": "Pbca", "share_of_atoms": 0.4, "formation_energy_eV_per_atom": -0.675}, {"formula": "CH4", "space_group": "I-43m", "share_of_atoms": 0.071, "formation_energy_eV_per_atom": -0.258, "structure_is_from": "the Materials Project"}, {"formula": "Pt", "share_of_atoms": 0.029}], "energy_above_that_mixture_meV_per_atom": 208}, "measured": ["Measured at 294 K: a = 11.349 Å, b = 4.704 Å, c = 15.139 Å and β = 119.55° (Kato et al., Acta Crystallographica C, 2002; COD 2012590). The relaxed volume is 4.8% smaller. In the measured cell, the relaxed fractional coordinates put every atom but H within 0.10 Å of its measured place, and every H within 0.24 Å. A measured place of H is often rough, above all where it was found with X-rays, which hardly see H and put it too near the atom that it is bonded to."], "notes_on_the_results": {"notes": ["DFT reaches this structure both by itself and after a learned potential has taken the relaxation's first steps. No distortion of lower symmetry was looked for, except any that an order of spins or orbitals brings, so the crystal may be unstable against one.", "The strongest bonds, judged by their lengths, form separate PtC₁₈O₂N₂H₁₂ groups, and the shortest contact between those is H–H at 2.30 Å. Between atoms other than H it is C–O at 3.27 Å.", "No moments survive from a start with parallel spins.", "The band gap is indirect, from the zone-boundary point k = (0.5, 0.5, 0) to the zone-boundary point k = (0.5, 0, 0). The least direct gap lies at the zone-boundary point k = (0, 0.5, 0). Here k is in the reciprocal axes of the conventional cell.", "In our tests on crystals of molecules, so narrow a gap in r²SCAN+rVV10 was typically 25 to 40% narrower than HSE06's."]}, "run_times": {"relaxation_and_ground_state": ["The learned potential PET-MAD, first guess at the structure, which DFT may not use (70 atoms): 28 s on 4 vCPUs (Intel Xeon).", "r²SCAN+rVV10 single point, 3 runs (70 atoms): from 5 s (15 k-points) to 21 s (16 k-points, spin-polarised) on 16 vCPUs, summing to 36 s.", "r²SCAN+rVV10 relaxation, 3 runs (70 atoms): from 14 s (15 k-points, 10 steps) to 28 s (16 k-points, 12 steps) on 16 vCPUs (AMD EPYC), summing to 56 s.", "r²SCAN+rVV10 single point with band energies, 2 runs (70 atoms, 16 k-points): 14 s (bands at 36 k-points) and 16 s (bands at 45 k-points) on 16 vCPUs (AMD EPYC).", "r²SCAN+rVV10+SOC single point with band energies (70 atoms, 15 k-points, bands at 13 k-points): 17 s on 16 vCPUs (AMD EPYC).", "Together these used 39 vCPU-minutes."]}}